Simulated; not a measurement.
{"formula": "Ba2GaNbO6", "space_group": "Fm-3m", "property": "point defect", "of": {"defect": "N on O's site"}, "method": {"name": "DD-RSH-CAM supercell at one k-point, with the atoms held where r²SCAN left them after a search in PBEsol, and corrected for its size", "program": "VASP 6.6.1, with our DFT code for the band gap and the permittivities, and pydefect 0.10.1 for the correction", "known_error": "Four deep acceptors' levels were 0.4 to 1.2 eV deeper than measured."}, "notes": ["Charges from +1 to −1 were calculated, in a supercell of 60 atoms whose images lie 9.9 Å apart. There, at one mean-value k-point, away from Γ, VASP relaxed ten defect structures with PBEsol, and then, with r²SCAN, the best at each charge that the defect held. A relaxation stops, often at its first step in the second functional, once it is predicted to gain under 4 meV more in the first or 8 meV in the second, and that gain is counted. One that runs out of steps may have up to 50 meV left. The size correction (after Kumagai and Oba) uses a static permittivity of 33.", "VASP then ran DD-RSH-CAM on three of the defect's structures and on the perfect cell, with the atoms held. Those are the states that were stable in r²SCAN or might become so, and the hybrid hasn't tested any other charge. The valence-band top is the perfect cell's highest level, moved by r²SCAN's step from its k-point to the true top, and the gap of 5.8 eV is DD-RSH-CAM's by our DFT code. DD-RSH-CAM's share of exact exchange falls from 100% at short range to 21% at long range, which is the inverse of the crystal's electronic permittivity, and is half way between at 0.3 Å. Where a band edge is made of d levels whose shell isn't full, DD-RSH-CAM's gap can be far too wide: by 1 to 3 eV in the monoxides from MnO to NiO (Liu et al., 2020, J. Phys.: Condens. Matter 32, 015502). In our tests it is 0.7 eV too wide in TiO₂, whose shell is empty, and in LiCoO₂, whose cobalt has no moment, it is 6.5 eV where HSE06 gives 4.2.", "Each charge's spin was chosen at a k-point that splits degenerate levels, and in PBEsol unless another came close there, so a higher one may be the true one. Only the nearest neighbours are listed, so longer bonds may be left out.", "The remaining notes are on the crystal's structure and ground state.", "In a wide-gap oxide of Ti, V, Nb, Ta, Mo or W, the gap in r²SCAN is typically 0 to 15% below the measured edge of absorption, by our tests."], "caution": "Some of these results are doubtful; see the notes after them.", "values": {"host_band_gap_eV": 5.83, "stable_charges": [1, 0, -1], "transition_levels": [{"charges": "+1/0", "above_valence_band_eV": 2.29, "below_conduction_band_eV": 3.54}, {"charges": "0/-1", "above_valence_band_eV": 2.39, "below_conduction_band_eV": 3.44}]}, "structure": {"cell": {"a": 8.064}, "sites": [["Ba", "8c", 0.25, 0.25, 0.25], ["Ga", "4a", 0, 0, 0], ["Nb", "4b", 0.5, 0.5, 0.5], ["O", "24e", 0.2516, 0, 0]], "relaxed_in": "r²SCAN", "starting_structure": "a calculated one from the Alexandria database"}, "ground_state": {"method": "r²SCAN", "program": "our DFT code", "energy_above_hull_meV_per_atom": 0, "magnetic_order": "none"}, "notes_on_the_results": {"notes": ["As the Fermi level rises through the gap, the defect's charge goes from +1 to 0, then −1. (+1/0) lies 2.29 eV above the valence-band top and 3.54 eV below the conduction-band bottom. (0/−1) lies 2.39 eV above the valence-band top and 3.44 eV below the conduction-band bottom.", "Counting from the valence-band top, the study from r²SCAN's energies, in HSE06's gap of 4.8 eV, has (+1/0) at 1.46 eV; (0/−1) at 1.72 eV. That puts (+1/0) 3.35 eV and (0/−1) 3.09 eV below HSE06's conduction-band bottom.", "At a charge of −1, it has 1 Nb at 1.87 Å, 1 Ga at 1.98 Å and 4 Ba at 2.86 Å, where O had 1 Nb at 2.00 Å, 1 Ga at 2.03 Å and 4 Ba at 2.85 Å. At a charge of 0, with one unpaired electron and 67% of the atoms' spin on one N, it has 1 Ga at 2.00 Å, 1 Nb at 2.07 Å and 4 Ba at 2.87 Å, where O had 1 Nb at 2.00 Å, 1 Ga at 2.03 Å and 4 Ba at 2.85 Å. At a charge of +1, with two unpaired electrons and 72% of the atoms' spin on one N, it has 1 Ga at 2.03 Å, 1 Nb at 2.24 Å and 4 Ba at 2.91 Å, where O had 1 Nb at 2.00 Å, 1 Ga at 2.03 Å and 4 Ba at 2.85 Å.", "At a charge of +1, DD-RSH-CAM leaves a force of 1.0 eV/Å, net of any in the perfect cell, on an atom, so that state might gain up to some tenths of an eV by relaxing.", "The charge 0 is stable by only 0.05 eV, which is within this method's error, so it may not be stable at all."]}, "run_times": {"this_property": ["Our DFT code, r²SCAN DFPT permittivity and Born charges with their ground state (10 atoms, 4×4×4 k-mesh, further k-points of its own for the field's response): 11 s on 4 vCPUs (AMD EPYC).", "Our DFT code, RPA@r²SCAN dielectric matrix at one q-point with its ground state (10 atoms, 4 k-points, 1,177 empty bands, 150 eV screening cutoff): 5 s on 16 vCPUs (AMD EPYC).", "Our DFT code, DD-RSH-CAM single point (10 atoms, 4×4×4 k-mesh): 13 s on 16 vCPUs (Intel Xeon).", "Our DFT code, DD-RSH-CAM's screened stand-in single point with band energies (10 atoms, 4×4×4 k-mesh, bands at 1 k-point): 14 s on 16 vCPUs (AMD EPYC).", "Our DFT code, r²SCAN single point (10 atoms, 4×4×4 k-mesh): 5 s on 4 vCPUs (Intel Xeon).", "Our DFT code, HSE06 single point with band energies (10 atoms, 4×4×4 k-mesh, bands at 1 k-point): 11 s on 16 vCPUs (AMD EPYC).", "Our DFT code, r²SCAN single point with band energies (10 atoms, 5×5×5 k-mesh, bands at 4 k-points): 5 s on 4 vCPUs (Intel Xeon).", "Our DFT code, r²SCAN DFPT Γ-point phonons, permittivity and Born charges with their ground state (10 atoms, 4×4×4 k-mesh, further k-points of its own for the field's response): 54 s on 4 vCPUs (Intel Xeon).", "pydefect, finite-size charge corrections, 11 runs: 2 to 3 s each on 4 vCPUs, summing to 28 s.", "Its runs, timed or not, include those on the perfect crystal, and the semilocal search for the defect's structures."]}}